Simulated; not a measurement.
{"formula": "CaYGaGe", "space_group": "Amm2", "property": "orbital make-up of the electronic states", "method": {"name": "r²SCAN, with Löwdin's projections of the states", "program": "our DFT code", "known_error": "In our tests on 61 crystals, our DFT code and VASP agreed within 0.05 eV on a centre and 1 point on a share nine times in ten, but another choice of orbitals often changes a share by 10 to 60% of itself, and typically moves a centre by 0.1 eV, or by 0.3 for an early metal's d and 0.7 for a metal's p."}, "notes": ["Our DFT code projects the states on free atoms' orbitals, made orthogonal by Löwdin's method, and our own script averages over energy, so counts and shares are approximate.", "A shell's centre is the mean energy of the middle 80% of its filled states, over all its element's atoms, and its marks are the means around their 10% and 90% points. Its count includes its share of the bonds, so a formally empty shell has one too.", "Energies are from the Fermi level, and states are counted down to −17 eV. A shell may have gaps between its marks, so its centre is a mean and needn't be a level. Weight in a distant band can pull a mark far out, and the centre too.", "Densities of states are of both spins, and are converged to about 5%, except beside narrow peaks and in dips. Those at the Fermi level are averaged over about 0.1 eV, so beside a steep edge they take in its tail.", "The rest of the states lies in shells that aren't named, such as most elements' outer s, or in no orbital, as between the atoms. Most metals' empty p shells aren't projected on, so their neighbours' counts and shares take in part of that weight.", "The empty d shell of Ca is projected on for the shares, and not for the counts.", "The d shells of Ca and Y are wide enough to take in part of the neighbours' states, so their weight in the filled states and at the Fermi level can be too high."], "caution": "The crystal's structure or ground state is in some doubt; see the notes after the results.", "values": {"filled_shells": {"Y 4d": {"electrons_per_atom": 2.0, "centre_eV": -1.98, "lower_mark_eV": -6.8, "upper_mark_eV": -0.2}, "Ga 4s": {"electrons_per_atom": 1.3, "centre_eV": -6.14, "lower_mark_eV": -9.5, "upper_mark_eV": -2.5}, "Ga 4p": {"electrons_per_atom": 2.6, "centre_eV": -2.05, "lower_mark_eV": -6.4, "upper_mark_eV": -0.5}, "Ge 4s": {"electrons_per_atom": 1.4, "centre_eV": -8.62, "lower_mark_eV": -9.9, "upper_mark_eV": -5.0}, "Ge 4p": {"electrons_per_atom": 3.3, "centre_eV": -2.48, "lower_mark_eV": -5.5, "upper_mark_eV": -1.2}}, "states_at_the_fermi_level_per_eV_per_atom": 0.51, "mean_states_per_eV_per_atom_in_ranges_from_the_fermi_level": {"−1.5 to 0 eV": 0.48, "−0.3 to 0 eV": 0.47, "0 to 0.3 eV": 0.53, "0 to 1.5 eV": 0.53}, "shares_at_the_fermi_level_percent": {"Y 4d": 45, "Ca 3d": 22, "Ga 4p": 18, "Ge 4p": 6, "Ga 4s": 1, "Ge 4s": 1, "the rest": 6}, "states_at_the_fermi_level_per_eV_per_atom_of_its_element": {"Ca 3d": 0.46, "Y 4d": 0.92, "Ga 4s": 0.018, "Ga 4p": 0.37, "Ge 4s": 0.014, "Ge 4p": 0.13}}, "structure": {"cell": {"a": 4.039, "b": 4.398, "c": 10.843}, "sites": [["Ca", "2a", 0, 0, 0], ["Y", "2b", 0.5, 0, 0.277], ["Ga", "2b", 0.5, 0, 0.5661], ["Ge", "2a", 0, 0, 0.7178]], "relaxed_in": "r²SCAN", "starting_structure": "a calculated one from the Alexandria database"}, "ground_state": {"method": "r²SCAN", "program": "our DFT code", "energy_above_hull_meV_per_atom": 42, "magnetic_order": "ferromagnetic", "kind_of_order_is_decided_in_this_method": false}, "notes_on_the_results": {"notes": ["Within 1.5 eV of the Fermi level the density of states, per eV and atom and averaged over about 0.1 eV, is highest (0.92) at the lower end of that range. Within 1.5 eV of the Fermi level it is lowest (0.29) at −0.60 eV.", "The remaining notes are on the crystal's structure and ground state.", "The magnetic order is undecided, since the lowest states are too close to rank with confidence. DFT often gives a metal weak moments that the real one lacks, so this one's may not be real."]}, "run_times": {"this_property": ["Our DFT code, r²SCAN single point with density of states, 4 runs (4 atoms, 16×16×16 k-mesh for the density of states, spin-polarised): from 50 s (9×9×9 k-mesh) to 95 s (13×13×13 k-mesh) on 16 vCPUs (AMD EPYC), summing to 5.0 min.", "Of these, the runs added for the analysis of the shells (methods run: r²SCAN) used 41 vCPU-minutes.", "Of these, the runs added for the analysis of the Fermi level (methods run: r²SCAN) used 38 vCPU-minutes.", "A calculation may also rest on runs that weren't added for it."]}}